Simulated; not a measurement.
{"formula": "K4Nb6O17", "space_group": "Pnma", "property": "the electronic and static permittivities, Born charges and optical vibrations at Γ", "method": {"name": "the dielectric response, starting from the crystal as relaxed in PBE", "program": "our DFT code", "run_in": "PBE", "as_run": ["Our DFT code calculated the response to a field and the vibrations at Γ by perturbation theory in PBE, for the relaxed crystal."], "by_quantity": ["birefringence: PBE, of the electrons alone, at long wavelengths; in size", "refractive index: PBE, of the electrons alone, at long wavelengths"], "in_general": "Perturbation theory gives the electronic permittivity and, except in most magnets, the Born charges. Where it can't take the ground state's functional, another stands in. Harmonic vibrations give the ions' part. Against measurements, r²SCAN's electronic permittivity was typically 5% off (HSE06's 2%), at worst 31% high or 66% low, and the top frequency 3%. Across 120 crystals, r²SCAN's static permittivity was typically 4% off below 20, and 21% above. Our DFT code gives the electrons' response and force constants. A repeat uses VASP. Our own scripts take slopes where runs give only forces or Berry phases, impose symmetry and sum rules, find the modes, and apply Gonze and Lee's formulas."}, "notes": ["Our DFT code calculated the response to a field and the vibrations at Γ by perturbation theory in PBE, for the relaxed crystal."], "caution": "Some of these results are doubtful; see the notes after them.", "structure": {"cell": {"a": 33.676, "b": 7.88, "c": 6.554}, "sites": [["K", "4c", 0.0178, 0.25, 0.2281], ["K", "4c", 0.0825, 0.25, 0.6656], ["K", "4c", 0.2178, 0.25, 0.3321], ["K", "4c", 0.2818, 0.25, 0.8347], ["Nb", "4c", 0.4052, 0.25, 0.3504], ["Nb", "4c", 0.4505, 0.25, 0.8071], ["Nb", "8d", 0.1256, 0.007, 0.2264], ["Nb", "8d", 0.1738, 0.0027, 0.7824], ["O", "4c", 0.0021, 0.25, 0.6356], ["O", "4c", 0.1199, 0.25, 0.204], ["O", "4c", 0.1683, 0.25, 0.7634], ["O", "4c", 0.3431, 0.25, 0.2736], ["O", "4c", 0.3804, 0.25, 0.6878], ["O", "4c", 0.4294, 0.25, 0.0997], ["O", "4c", 0.4539, 0.25, 0.5047], ["O", "8d", 0.0684, 0.5117, 0.2985], ["O", "8d", 0.1083, 0.5129, 0.9018], ["O", "8d", 0.1485, 0.0026, 0.484], ["O", "8d", 0.1784, 0.5007, 0.0792], ["O", "8d", 0.2241, 0.5235, 0.7014]], "relaxed_in": "PBE", "starting_structure": "a measured one from the Crystallography Open Database"}, "values": {"electronic_permittivity": 3.95, "static_permittivity": 27.4, "refractive_index": 1.989, "birefringence": 0.241, "lowest_optical_vibration_at_Γ_in_cm⁻¹": 16, "highest_vibration_at_Γ_without_the_longitudinal_shift_in_cm⁻¹": 886, "highest_vibration_at_Γ_with_the_longitudinal_shift_in_cm⁻¹": 900}, "notes_on_the_results": {"notes": ["Electronic permittivity ε∞, with the ions held: 3.35 along a, 4.29 along b and 4.23 along c, with a mean of 3.95. Well below the gap and above the vibrations, the mean gives a refractive index of 1.989, and the birefringence is 0.241.", "Born charges in e, as means over directions, with their range over an element's sites: K +1.30 to +1.32, Nb +4.85 to +6.41, O −3.20 to −1.81.", "Static permittivity, with the ions free and the cell held: 10.1 along a, 46.8 along b and 25.2 along c, with a mean of 27.4. Of the 23.4 that the ions add to the mean, 3.74 comes from the vibration at 146 cm⁻¹ (kinetic energy 50% O and 41% Nb), 3.00 from that at 64 cm⁻¹ (46% K, 38% Nb and 16% O) and 1.93 from that at 199 cm⁻¹ (60% O and 39% Nb). The lowest vibration that adds 0.1 or more is at 62 cm⁻¹ (85% K and 10% Nb), and adds 0.88. The polar vibrations' mean frequency, weighted by what each adds and taken over inverse squares, is 106 cm⁻¹.", "Optical vibrations at Γ, without the longitudinal shift, run from 16 to 886 cm⁻¹, and number 321. The lowest one's kinetic energy is 58% Nb, 30% O and 12% K, and the highest one's 85% O and 15% Nb. With the field that a long polar wave brings, the highest frequency in any direction is 900 cm⁻¹, and that vibration's kinetic energy is 91% O.", "The lowest frequency is too near zero to tell whether the crystal would distort, since for such a vibration a real one under 20 cm⁻¹ can't be told from an imaginary one."], "on_the_method": {"caveats": ["The lowest frequency is too near zero to tell whether the crystal would distort, since for such a vibration a real one under 20 cm⁻¹ can't be told from an imaginary one."]}}, "run_times": {"this_calculation": ["Our DFT code, PBE DFPT Γ-point phonons, permittivity and Born charges with their ground state (108 atoms, 12 k-points, 16-point k-mesh for the field's response in a reduced basis): 11 h on 32 vCPUs (Intel Xeon)."]}}